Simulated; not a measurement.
{"formula": "BaO", "space_group": "Fm-3m", "property": "the elastic constants, and the bulk, shear and Young's moduli, in a hybrid", "method": {"name": "small strains in a hybrid, starting from the crystal as relaxed in B3LYP", "program": "dft", "run_in": "B3LYP", "as_run": ["The DFT code strained the relaxed crystal in B3LYP. Its stresses are corrected for a coarse k-mesh by runs of r²SCAN."], "in_general": "The crystal is strained slightly along each independent direction, in the hybrid that relaxed it and its own magnetic order. Each cell's atoms are relaxed on a coarse k-mesh, and r²SCAN's change of stress on a fine one corrects for that, except in a magnetic or correlated insulator, or where a strain nearly closes r²SCAN's gap. The moduli are Hill's means at 0 K. The DFT code relaxes the crystal and each strained cell's atoms, and gives the stresses. Our own scripts combine them and fit the constants."}, "notes": ["The DFT code strained the relaxed crystal in B3LYP. Its stresses are corrected for a coarse k-mesh by runs of r²SCAN."], "structure": {"cell": {"a": 5.6}, "sites": [["Ba", "4a", 0, 0, 0], ["O", "4b", 0.5, 0.5, 0.5]], "relaxed_in": "B3LYP", "starting_structure": "a measured one from the Crystallography Open Database"}, "values": {"bulk_modulus_in_GPa": 71, "shear_modulus_in_GPa": 37, "Young's_modulus_in_GPa": 94}, "notes_on_the_results": {"notes": ["Elastic constants in GPa (atoms relaxed under strains of about 1%): C₁₁ = 116, C₁₂ = 48.0, C₄₄ = 38.9.", "A polycrystal, by Hill's mean: bulk modulus 70.6 GPa, shear modulus 36.8 GPa, Young's modulus 94.0 GPa, Poisson's ratio 0.28.", "Held at the hybrid's lattice and not its own, and with its atoms relaxed, r²SCAN gives a bulk modulus of 66.0 GPa and a shear modulus of 35.0 GPa."]}, "run_times": {"this_calculation": ["r²SCAN relaxation in a fixed cell for the elastic constants, 3 runs (2 atoms, 432 k-points, 1 step): 3 to 6 s each on 4 vCPUs (AMD EPYC), summing to 15 s.", "B3LYP relaxation in a fixed cell for the elastic constants, 2 runs (2 atoms, 5×5×5 k-mesh, 1 step): 8 s each on 16 vCPUs (AMD EPYC).", "r²SCAN single point for the elastic constants, 4 runs (2 atoms): from 2 s (5×5×5 k-mesh) to 3 s (432 k-points) on 4 vCPUs (AMD EPYC), summing to 10 s.", "Together these used 5.9 vCPU-minutes."]}}